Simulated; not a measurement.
{"formula": "CuGaSnSe4", "space_group": "I-4", "property": "phonon spectrum", "method": {"name": "harmonic phonons by finite displacements in r²SCAN+rVV10", "program": "The DFT code for the forces and phonopy 4.13 for the dynamical matrices, with our own scripts for the force constants, their interpolation and the sums", "known_error": "In our tests of r²SCAN on insulators without moments, the highest optical frequency at Γ, without any longitudinal shift, was typically 1.3% from the measured one (91 crystals) and the entropy at 298 K 1.2% (62), with nine in ten within about 6 and 4%, but one soft polar mode was 30% too low. Those tests had phonopy's usual interpolation, and not this one, which hasn't been tested against measurement. It's least sure for the softest sound waves, which it can make too stiff or too soft, and so for the displacements, above all in layers, chains or molecules."}, "notes": ["The force constants are from frozen waves at 4 distinct wavevectors, on a superlattice that is at least 11 Å across.", "The LO–TO splitting is from Born charges and ε∞ found by perturbation theory with r²SCAN.", "The optical frequencies at Γ are without the shift of the longitudinal modes.", "The sums over the modes are given whether or not the crystal survives to each temperature, and leave out anharmonicity and thermal expansion.", "An instability between the calculated wavevectors could be missed, as could a weak one to a uniform strain.", "The Debye temperature is that of a Debye spectrum with the same mean frequency, and can lie far from the usual one, which rests on the sound waves.", "Wavevectors q are in the reciprocal axes of the conventional cell.", "The values leave out spin–orbit coupling.", "The remaining notes are on the crystal's structure and ground state.", "r²SCAN+rVV10 puts Cu's and Ag's filled d levels too high, so such a compound's gap is typically 0.6 to 1.1 eV too narrow, and can close."], "structure": {"cell": {"a": 5.562, "c": 11.108}, "sites": [["Cu", "2a", 0, 0, 0], ["Ga", "2b", 0, 0, 0.5], ["Sn", "2c", 0, 0.5, 0.25], ["Se", "8g", 0.2249, 0.2737, 0.8746]], "relaxed_in": "r²SCAN+rVV10", "starting_structure": "a calculated one from the Materials Project"}, "values": {"has_imaginary_modes": false, "highest_frequency_cm-1": 259, "optical_frequencies_at_gamma_cm-1": [69, 69, 85, 92, 92, 119, 139, 166, 166, 180, 180, 197, 220, 228, 228, 239, 239, 246], "highest_longitudinal_frequency_at_gamma_cm-1": 259, "frequencies_at_zone_boundary_cm-1": {"q = (1/2, 1/2, 0)": [41, 51, 54, 57, 59, 68, 87, 93, 116, 155, 165, 167, 168, 190, 195, 224, 228, 237, 238, 246, 249], "q = (1/2, 0, 1/2)": [45, 57, 67, 72, 74, 78, 90, 96, 105, 140, 156, 168, 174, 184, 191, 220, 232, 237, 237, 249, 254], "q = (0, 0, 1)": [54, 54, 58, 58, 72, 80, 80, 90, 90, 134, 166, 166, 178, 188, 195, 226, 226, 233, 250, 250, 253]}, "dispersion_cm-1": {"(ζ, 0, 0)": {"ζ = 0": [0, 0, 0, 69, 69, 85, 92, 92, 119, 139, 166, 169, 180, 180, 197, 220, 228, 235, 239, 246, 253], "ζ = 1/4*": [33, 35, 45, 68, 73, 79, 92, 94, 114, 138, 164, 168, 178, 181, 194, 219, 230, 236, 240, 245, 254], "ζ = 1/2*": [51, 54, 58, 67, 79, 81, 91, 95, 105, 140, 156, 168, 174, 184, 191, 220, 232, 237, 238, 248, 253], "ζ = 3/4*": [54, 56, 61, 63, 75, 80, 84, 91, 99, 137, 162, 168, 175, 186, 192, 225, 228, 235, 245, 250, 253], "ζ = 1": [54, 54, 58, 58, 72, 80, 80, 90, 90, 134, 166, 166, 178, 188, 195, 226, 226, 233, 250, 250, 253]}, "(ζ, ζ, 0)": {"ζ = 0": [0, 0, 0, 69, 69, 85, 92, 92, 119, 139, 166, 169, 180, 180, 197, 220, 228, 235, 239, 246, 253], "ζ = 1/8*": [19, 26, 37, 69, 71, 81, 90, 95, 116, 139, 165, 168, 179, 181, 196, 220, 229, 235, 241, 244, 254], "ζ = 1/4*": [34, 48, 58, 64, 69, 77, 91, 92, 111, 142, 164, 168, 177, 184, 194, 220, 230, 236, 241, 243, 252], "ζ = 3/8*": [42, 56, 57, 61, 64, 68, 85, 95, 113, 150, 164, 166, 173, 188, 194, 222, 229, 236, 240, 244, 250], "ζ = 1/2": [41, 51, 54, 57, 59, 68, 87, 93, 116, 155, 165, 167, 168, 190, 195, 224, 228, 237, 238, 246, 249]}, "(0, 0, ζ)": {"ζ = 0": [0, 0, 0, 69, 69, 87, 92, 92, 122, 139, 166, 166, 180, 182, 197, 228, 228, 229, 239, 239, 259], "ζ = 1/4*": [17, 17, 26, 68, 68, 85, 90, 90, 118, 140, 166, 166, 180, 182, 197, 228, 228, 230, 241, 241, 258], "ζ = 1/2*": [33, 33, 50, 67, 67, 82, 86, 86, 110, 140, 166, 166, 178, 184, 196, 227, 227, 231, 245, 245, 256], "ζ = 3/4*": [46, 46, 63, 63, 69, 80, 82, 82, 101, 137, 166, 166, 177, 187, 195, 226, 226, 233, 249, 249, 254], "ζ = 1": [54, 54, 58, 58, 72, 80, 80, 90, 90, 134, 166, 166, 178, 188, 195, 226, 226, 233, 250, 250, 253]}}, "density_of_states": {"bin_width_cm-1": 20, "percent_of_modes": [0, 2, 10, 16, 10, 5, 2, 5, 13, 10, 1, 15, 13]}, "mean_frequency_cm-1": 148, "mean_frequency_by_element_cm-1": {"Cu": 119, "Ga": 175, "Sn": 140, "Se": 150}, "debye_temperature_of_the_mean_frequency_K": 284, "widest_gap_cm-1": 22, "branch_groups": [{"branches": 9, "range_cm-1": [0, 122], "kinetic_energy_percent": {"Se": 52, "Sn": 18, "Cu": 17, "Ga": 13}}, {"branches": 6, "range_cm-1": [134, 197], "kinetic_energy_percent": {"Se": 71, "Cu": 25}}, {"branches": 6, "range_cm-1": [219, 259], "kinetic_energy_percent": {"Se": 51, "Ga": 28, "Sn": 21}}], "zero_point_energy_meV_per_atom": 27.5, "vibrational_free_energy_meV_per_atom": {"50 K": 27, "100 K": 21, "200 K": -2, "298 K": -36, "600 K": -183, "1000 K": -438}, "vibrational_entropy_J_per_K_mol_atoms": {"50 K": 5.6, "100 K": 14.6, "200 K": 28.5, "298 K": 37.8, "600 K": 54.7, "1000 K": 67.4}, "isochoric_heat_capacity_J_per_K_mol_atoms": {"50 K": 9.2, "100 K": 17.0, "200 K": 22.3, "298 K": 23.7, "600 K": 24.6, "1000 K": 24.8}, "isochoric_specific_heat_at_298_K_J_per_g_K": 0.292, "mean_on_site_force_constant_N_per_m": {"Cu": 64, "Ga": 153, "Sn": 184, "Se": 126}, "rms_displacement_along_one_axis_at_298_K_Å": {"Cu": 0.131, "Ga": 0.105, "Sn": 0.104, "Se": 0.106}, "rms_displacement_along_one_axis_at_0_K_Å": {"Cu": 0.053, "Ga": 0.045, "Sn": 0.039, "Se": 0.044}, "rms_displacement_by_axis_at_298_K_Å": {"Cu": {"c": 0.132, "perpendicular to c": 0.13}, "Ga": {"c": 0.105, "perpendicular to c": 0.105}, "Sn": {"c": 0.095, "perpendicular to c": 0.108}, "Se": {"c": 0.109, "perpendicular to c": 0.104}}}, "ground_state": {"method": "r²SCAN+rVV10", "program": "dft", "energy_above_hull_meV_per_atom": 12, "magnetic_order": "none"}, "notes_on_the_results": {"notes": ["For the interpolation, each force constant, apart from the dipoles' part, which is summed by Ewald's method, is shared among its pair's periodic images, with weights that fall as the seventh power of their distance, and the shares are then adjusted to meet Born and Huang's conditions of rotational invariance and zero stress. That leaves the modes at the superlattice's own wavevectors as they were calculated.", "The zone's boundary is listed only where a wave doubles the cell. The softest mode there has 48% of its kinetic energy on Se, 30% on Sn, 12% on Cu and 10% on Ga.", "The dispersion's lines are in the reciprocal axes of the conventional cell, and run from Γ up to the wave that doubles the primitive cell. A point with * is interpolated, which is least sure for the lowest branches, and can make a real mode imaginary, or an imaginary one real. At ζ = 0 the longitudinal modes have their shift for that direction."]}, "run_times": {"this_property": ["r²SCAN+rVV10 single point (7 atoms, 288 k-points): 18 s on 4 vCPUs (AMD EPYC).", "r²SCAN+rVV10 single point, 50 runs: from 14 s (7 atoms, 288 k-points) to 40 s (14 atoms, 144 k-points) on 16 vCPUs, summing to 21 min.", "r²SCAN DFPT permittivity and Born charges with their ground state (7 atoms, 245 k-points, 980-point k-mesh for the density and further k-points of its own for the field's response): 62 s on 16 vCPUs (AMD EPYC).", "phonopy, phonon spectrum and thermal properties from given force constants (7 atoms): 2 s on 4 vCPUs (AMD EPYC).", "phonopy, phonon spectrum and thermal properties from given force constants (7 atoms): 10 s on 1 vCPU (Intel Xeon).", "phonopy, phonon density of states from given force constants (7 atoms): 5 s on 1 vCPU (Intel Xeon).", "phonopy, phonon dispersion from given force constants (7 atoms): 1 s on 1 vCPU (Intel Xeon).", "Together these used 6.0 vCPU-hours."]}}